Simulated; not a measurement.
{"formula": "C12H32Br2CuO10", "space_group": "P-1", "property": "magnetic ground state among collinear orders", "method": {"name": "r²SCAN+rVV10", "program": "dft", "known_error": "On insulators without a U in our tests, it told rightly whether a magnet has a net moment or is an antiferromagnet in 124 of 135, missed measured ordered moments by 0.4 μB on average, and gave an order to 9 of 22 that really have none. Its competing phases and elements may have used any of our builds. Put on one zero, their energies agreed within 0.13 meV per atom in nine of ten, but about one magnetic run in fifty ended in another state."}, "notes": ["The moments are spins alone, and a site's is that within a sphere whose radius is about 0.4 of its atom's shortest bond.", "A label such as O1 counts that element's sites, in the structure's order.", "r²SCAN binds monovalent Cu in oxides too weakly against divalent Cu and the metal, by about 0.1 eV for each Cu atom in our test against measurement. So it makes Cu₂O unstable against CuO and Cu, though the real one is stable. r²SCAN binds monovalent Cu in halides too weakly against divalent Cu and the metal, by 0.3 to 0.5 eV for each Cu atom in our tests against measurement. So it makes the real CuCl, CuBr and CuI unstable, and halides with less Cu too stable.", "Without a U, the gap in r²SCAN+rVV10 of a compound with moments on an open d shell can be several times too narrow."], "caution": "Some of these results are doubtful; see the notes after them.", "structure": {"cell": {"a": 7.113, "b": 8.261, "c": 9.855, "alpha": 73.8, "beta": 68.43, "gamma": 73.18}, "sites": [["Cu", "1a", 0, 0, 0], ["H", "2i", 0.0526, 0.9107, 0.4188], ["H", "2i", 0.0692, 0.736, 0.6642], ["H", "2i", 0.1821, 0.735, 0.326], ["H", "2i", 0.1642, 0.5588, 0.5704], ["H", "2i", 0.1957, 0.0648, 0.7139], ["H", "2i", 0.2545, 0.9881, 0.1486], ["H", "2i", 0.2325, 0.8623, 0.7825], ["H", "2i", 0.2696, 0.2876, 0.0999], ["H", "2i", 0.28, 0.4242, 0.295], ["H", "2i", 0.3154, 0.1387, 0.4711], ["H", "2i", 0.2776, 0.4852, 0.7918], ["H", "2i", 0.4874, 0.8843, 0.1941], ["H", "2i", 0.4352, 0.1968, 0.5451], ["H", "2i", 0.4588, 0.4804, 0.1171], ["H", "2i", 0.5325, 0.1794, 0.0788], ["H", "2i", 0.4925, 0.4889, 0.6253], ["C", "2i", 0.2055, 0.8368, 0.3663], ["C", "2i", 0.2095, 0.657, 0.6008], ["C", "2i", 0.326, 0.952, 0.2372], ["C", "2i", 0.3871, 0.2341, 0.1573], ["C", "2i", 0.3548, 0.5681, 0.6904], ["C", "2i", 0.4206, 0.3737, 0.2106], ["O", "2i", 0.1354, 0.9737, 0.7972], ["O", "2i", 0.3211, 0.103, 0.2822], ["O", "2i", 0.298, 0.1819, 0.5582], ["O", "2i", 0.3162, 0.7637, 0.4709], ["O", "2i", 0.4156, 0.6963, 0.7267], ["Br", "2i", 0.0387, 0.6937, 0.0739]], "relaxed_in": "r²SCAN+rVV10", "starting_structure": "a measured one from the Crystallography Open Database"}, "values": {"magnetic_order": "ferromagnetic", "kind_of_order_is_decided_in_this_method": false, "net_moment_μB_per_formula_unit": 1.0, "magnetisation_T": 0.023, "site_moments_μB": {"Cu": 0.6, "O1": 0.03, "Br": 0.09}, "list_of_orders": [{"order": "spins opposed in none of the Cu–Cu pairs at 7.11 Å, all at 8.26 Å and none at 9.81 Å", "energy_meV_per_magnetic_atom": -0.6}, {"order": "spins opposed in all of the Cu–Cu pairs at 7.11 Å, all at 8.26 Å and all at 9.81 Å", "energy_meV_per_magnetic_atom": -0.6}, {"order": "spins opposed in all of the Cu–Cu pairs at 7.11 Å, all at 8.26 Å and none at 9.81 Å", "energy_meV_per_magnetic_atom": -0.6}, {"order": "spins opposed in none of the Cu–Cu pairs at 7.11 Å, all at 8.26 Å and all at 9.81 Å", "energy_meV_per_magnetic_atom": -0.6}, {"order": "parallel spins", "energy_meV_per_magnetic_atom": 0}]}, "ground_state": {"method": "r²SCAN+rVV10", "program": "dft", "energy_above_hull_meV_per_atom": 163}, "notes_on_the_results": {"notes": ["By their coarse meshes of k-points, the list's energies can be several meV off.", "The crystal's relaxation moved far from the starting structure.", "Its volume ends 9% smaller than in the measured structure from which it began. The calculation leaves out thermal and zero-point expansion.", "The magnetic order is undecided, since the lowest states are too close to rank with confidence. One of them has opposed spins and no net moment, and the values are for another. The spins lie 7.1 Å or more apart and hardly couple, so they would be paramagnetic at all but the lowest temperatures.", "No state is clearly lower than this one, of those found from 13 collinear starts. The list's distances and energies, per Cu, are from rougher runs with fewer k-points, on the structure relaxed from parallel spins. With the full k-points, and relaxed only where that promised a gain, the best other state lies 0.6 meV per Cu lower. That is so slight that parallel spins are shown by convention. The gap depends on the order: in r²SCAN+rVV10 and on the same k-points, another state, with opposed spins and no net moment, has a gap that is 0.11 eV wider. The list leaves out further states, from 0.0 up."]}}